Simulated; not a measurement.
{"property": "core-level binding energies and their shifts (XPS)", "surface": "bare Cu(111)", "species": "InI3 (indium triiodide), after a reaction on the surface. It is split into In (bonded to the surface's Cu) and 3 × I (bonded to the surface's Cu). Within the adsorbate 3 I–In bonds opened.", "structure_from": "r²SCAN+rVV10 in our DFT code relaxed it, after a search with a learned potential. That search was for the whole adsorbate and met this product on the way, so other products may lie lower, and the barrier to it wasn't calculated. In that functional it lies at -4.14 eV from the clean slab and the free adsorbate.", "series": ["Core levels of the products of the adsorption of compounds of In on bare Cu(111), changing the ligands", "Core levels of the products of the adsorption of the compounds MI3 on bare Cu(111), changing the central atom M", "Core levels of the products of the adsorption of InI3 on the metals, nitrides and oxides that meet in selective deposition, changing the surface"], "slab": "The slab was cut from the bulk crystal, with 4 atomic layers. The lowest 2 are held at the bulk's places. Here its cell has 64 Cu, In and 3 I in all, on 0.88 nm², which makes 1.14 of the added species per nm².", "definition": "A binding energy is the energy that takes one electron out of that atom's core shell, with the other electrons relaxed and the nuclei held, as in the main line of an X-ray photoelectron spectrum (XPS). It counts from the Fermi level. For a shift from a gas, the clean face's work function is added. A shift is this line less the other, so that a positive one is a higher binding energy. Its initial-state part is the change in the depth of the shell's Kohn–Sham level without a hole, and its final-state part is the rest, which is negative where the hole is better screened. Satellites, multiplets and vibrations are left out.", "method": "Plane-wave PAW DFT in VASP 6.6.1, in r²SCAN, RPBE and PBEsol, all on that one structure, with a cutoff of 450 eV, real-space projectors, Gaussian smearing of 0.15 eV, a shifted 4×4 mesh, and the Coulomb kernel cut off across the vacuum. The PAW files are Cu, In_d and I. Each energy is the difference of two self-consistent total energies, with and without the hole (ΔSCF). The hole is spherical and has no spin, and the rest of the core is frozen. The runs have no spin. The electron goes to the Fermi level. Our own classical correction, for a charge and its mirror image with the calculated dipole, takes out the repulsion of the hole's periodic images. Charges are Bader's, from critic2, and count the hole's own. They're only a rough guide to a shift, since a hole makes its atom's basin swell, and the border between two atoms of one element moves easily. So a species' gain of Bader electrons overstates what the hole draws from the slab, most of all where its atom is bonded to the surface. A bond here is a distance within about 0.4 Å of the sum of two covalent radii.", "scale": "The calculation gives only differences, so each functional is made to match one measured line of each element, which no shift depends on: In 3d5/2 at 443.9 eV from the Fermi level in indium (as given by the X-Ray Data Booklet); I 3d5/2 at 627.56 eV in HI gas (as given by Beach, 1985); Cu 2p3/2 at 932.7 eV from the Fermi level in copper (as given by the X-Ray Data Booklet).", "known_errors": "Our lab check was on faces of metals, clean and with atoms or small molecules. r²SCAN missed 19 measured shifts of the substrate's own top atoms by 0.07 eV on average, or 20% of their mean size (RPBE by 0.06 eV and PBEsol by 0.06 eV), and by 0.1 at most, and had the right sign in 15 of the 15 of 0.2 eV or more. It missed 34 binding energies by 0.20 eV on average, or 0.05% (RPBE by 0.26 eV and PBEsol by 0.27 eV), and by 0.7 at most. In a change of those from one species or surface to another it missed by 0.29 eV, or 23% of the changes' mean size. That met our own marks. It had no case like this one, with such a species on this sort of substrate, so these values' errors may be larger. The scale of In is set in a metallic crystal, and carries over to other materials less well. On such scales r²SCAN's binding energies of gases were off from measurements by -0.1 to +0.1 eV for Sn, -1.2 to -0.3 eV for Ti, -1.1 to -0.3 eV for Cr, +0.3 to +0.4 eV for Fe and +0.2 to +0.9 eV for Co (at most 0.3%), and no other element was tested. A distance between such a line and another element's has that error too, and shifts between like compounds should be surer. On the molecules by which we chose the PAW files, r²SCAN's shifts differed on average from those of all-electron PySCF, whose whole core relaxes, by 0.04 eV for In (2%; 3 molecules; 0.08 eV in the final-state part alone), 0.05 eV for I (1%; 3 molecules; 0.32 eV in the final-state part alone) and 0.09 eV for Cu (16%; 3 molecules; 0.10 eV in the final-state part alone). In tests on Al, Cu or Ru, a line moved by 0.02 eV on average and 0.07 at most with the holes twice as far apart, at the same coverage (6 holes, in PBEsol); by 0.01 eV on average and 0.02 at most with a finer k-mesh (6 holes, in PBEsol); by 0.04 eV on average and 0.14 at most with a cutoff of 600 eV and exact projectors (6 holes, in r²SCAN). At the top of a tall species the holes' distance moved one by 0.11 eV. No thicker slab of a metal was tested. No shift of a surface species from a free molecule was checked against measurements, and such a one also has the error of the face's vacuum level. The lines are for this coverage, and include the field of the species in the other cells. In three PBEsol tests outside metals, a quarter of the coverage moved a line by 0.14 to 0.37 eV, or 14 to 27% of the species' change to the vacuum level. A line also depends on its structure: bonds 0.02 Å shorter moved one molecule's Hf 4f by 0.22 eV.", "substrate": {"about": "Its own lines are of a hole in a supercell of 64 atoms of the bulk crystal, at the slab's calculated lattice. The scales' crystals have lattices of their own, so even a pure metal's line can differ a little from the one that sets its scale.", "binding_energy_eV": {"Cu 2p3/2": {"r²SCAN": 932.8, "RPBE": 932.81, "PBEsol": 932.81}}, "clean_face's_work_function_eV": {"r²SCAN": 4.85, "RPBE": 4.61, "PBEsol": 4.92}, "work_function_with_the_species_in_r²SCAN_eV": 4.47}, "lines": [{"line": "In 3d5/2", "atom": "In1", "which_is": "In, bonded to 3 Cu of the surface", "atoms_like_it_with_itself": 1, "bond_lengths_ang": {"surface Cu": [2.69, 2.78, 2.93]}, "height_over_the_clean_face's_outermost_heavy_atom_ang": 2.4, "binding_energy_eV": {"r²SCAN": 444.12, "RPBE": 444.13, "PBEsol": 444.13}, "shifts": [{"from": "free InI3's In bonded to 3 I", "eV": {"r²SCAN": -3.45, "RPBE": -3.42, "PBEsol": -3.23}, "initial-state_part_in_r²SCAN_eV": -0.97, "final-state_part_in_r²SCAN_eV": -2.48}], "in_r²SCAN": {"bader_charge_without_and_with_the_hole_e": [0.5, 0.55], "species'_gain_of_bader_electrons_with_the_hole": 0.93, "correction_for_the_hole's_images_already_included_eV": 0.0}}, {"line": "I 3d5/2", "atom": "I2", "which_is": "I, bonded to 3 Cu of the surface", "atoms_like_it_with_itself": 3, "bond_lengths_ang": {"surface Cu": [2.69, 2.7, 2.7]}, "height_over_the_clean_face's_outermost_heavy_atom_ang": 2.3, "binding_energy_eV": {"r²SCAN": 619.41, "RPBE": 619.5, "PBEsol": 619.48}, "shifts": [{"from": "free InI3's I bonded to In", "eV": {"r²SCAN": -2.07, "RPBE": -2.15, "PBEsol": -1.95}, "initial-state_part_in_r²SCAN_eV": 0.46, "final-state_part_in_r²SCAN_eV": -2.53}], "in_r²SCAN": {"bader_charge_without_and_with_the_hole_e": [-0.35, 0.03], "species'_gain_of_bader_electrons_with_the_hole": 0.74, "range_of_the_like_atoms'_initial-state_shifts_from_this_one_eV": [-0.01, 0.04], "correction_for_the_hole's_images_already_included_eV": -0.01}}, {"line": "Cu 2p3/2", "atom": "Cu3", "which_is": "surface Cu bonded to 9 Cu, and to I and In of the species", "atoms_like_it_with_itself": 1, "bond_lengths_ang": {"Cu": "2.49 to 2.55", "species I": [2.82], "species In": [2.93]}, "height_over_the_clean_face's_outermost_heavy_atom_ang": 0.0, "binding_energy_eV": {"r²SCAN": 932.82, "RPBE": 932.82, "PBEsol": 932.81}, "shifts": [{"from": "the substrate's own line", "eV": {"r²SCAN": 0.02, "RPBE": 0.0, "PBEsol": 0.0}, "initial-state_part_in_r²SCAN_eV": -0.12, "final-state_part_in_r²SCAN_eV": 0.14}], "in_r²SCAN": {"bader_charge_without_and_with_the_hole_e": [0.01, 0.52], "correction_for_the_hole's_images_already_included_eV": 0.0}}, {"line": "Cu 2p3/2", "atom": "Cu4", "which_is": "surface Cu bonded to 9 Cu, and to I of the species", "atoms_like_it_with_itself": 8, "bond_lengths_ang": {"Cu": "2.48 to 2.56", "species I": [2.7]}, "height_over_the_clean_face's_outermost_heavy_atom_ang": 0.0, "binding_energy_eV": {"r²SCAN": 932.7, "RPBE": 932.7, "PBEsol": 932.7}, "shifts": [{"from": "the substrate's own line", "eV": {"r²SCAN": -0.11, "RPBE": -0.11, "PBEsol": -0.12}, "initial-state_part_in_r²SCAN_eV": -0.25, "final-state_part_in_r²SCAN_eV": 0.14}], "in_r²SCAN": {"bader_charge_without_and_with_the_hole_e": [0.05, 0.56], "range_of_the_like_atoms'_initial-state_shifts_from_this_one_eV": [-0.06, 0.08], "correction_for_the_hole's_images_already_included_eV": 0.0}}, {"line": "Cu 2p3/2", "atom": "Cu5", "which_is": "surface Cu bonded to 9 Cu, and to In of the species", "atoms_like_it_with_itself": 2, "bond_lengths_ang": {"Cu": "2.48 to 2.55", "species In": [2.78]}, "height_over_the_clean_face's_outermost_heavy_atom_ang": 0.0, "binding_energy_eV": {"r²SCAN": 932.81, "RPBE": 932.81, "PBEsol": 932.8}, "shifts": [{"from": "the substrate's own line", "eV": {"r²SCAN": 0.01, "RPBE": 0.0, "PBEsol": -0.01}, "initial-state_part_in_r²SCAN_eV": -0.09, "final-state_part_in_r²SCAN_eV": 0.1}], "in_r²SCAN": {"bader_charge_without_and_with_the_hole_e": [-0.08, 0.41], "range_of_the_like_atoms'_initial-state_shifts_from_this_one_eV": [0.0, 0.09], "correction_for_the_hole's_images_already_included_eV": 0.0}}], "agreement_of_the_functionals": {"shifts_whose_sign_they_agree_on": 3, "shifts_whose_sign_they_disagree_on": 0, "other_shifts_within_0.1_eV_of_zero_in_one_or_more": 2, "their_mean_span": "0.09 eV, or 8% of the shifts' mean size"}, "clean_face's_top_atoms'_binding_energies_in_r²SCAN_eV": ["Cu bonded to 9 Cu, 0.0 Å deep: 932.48", "Cu bonded to 12 Cu, 2.0 Å deep: 932.77"], "structure": {"about": "In Å, with z along the outward normal. The atoms with lines are numbered, and the rest of the species and the slab's nearest atoms follow.", "cell_ang": [[10.07, 0.0, 0.0], [-5.035, 8.721, 0.0], [0.0, 0.0, 19.0]], "atoms": ["In1 0.00 0.00 0.00", "I2 3.57 -0.44 -0.07", "Cu3 -1.46 1.02 -2.34", "Cu4 -4.00 -3.38 -2.32", "Cu5 1.03 1.02 -2.38", "I -2.86 1.86 -0.04", "I -2.69 -2.66 -0.07", "Cu -0.21 1.73 -4.40", "Cu -5.24 -5.53 -2.38", "Cu 2.33 1.72 -4.39", "Cu -5.22 -2.63 -4.37", "Cu 2.30 3.17 -2.37", "Cu 1.07 -0.46 -4.40", "Cu -3.98 -4.80 -4.39", "Cu -2.72 1.73 -4.38", "Cu -6.51 -3.36 -2.38", "Cu 3.54 1.03 -2.32", "Cu -1.48 -0.45 -4.38", "Cu -0.20 -1.18 -2.41", "Cu 4.82 -1.18 -2.34", "Cu -2.71 -1.18 -2.33", "Cu -2.72 -2.64 -4.38", "Cu -4.00 1.01 -2.33", "Cu 2.28 -1.19 -2.32", "Cu -2.73 3.22 -2.32", "Cu -1.44 -3.37 -2.32", "Cu -6.51 -4.82 -4.38", "Cu -3.98 -0.45 -4.35", "Cu 3.58 -0.45 -4.38", "Cu 3.57 3.92 -4.38"]}, "run_times": ["the ground state of a slab in VASP, in PBEsol and then RPBE and then r²SCAN (68 atoms): 2,647 s on 16 vCPUs (Intel Xeon).", "a core hole of a slab in VASP, in PBEsol and then RPBE and then r²SCAN, 5 runs (68 atoms): 1,352 to 2,535 s each on 16 vCPUs (AMD EPYC, Intel Xeon)."]}